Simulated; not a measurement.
{"formula": "SbSeI", "space_group": "Pnma", "property": "relaxed structure and ground state", "method": {"name": "vdW-DF-cx", "program": "VASP 6.6.1", "in_general": "The crystal is relaxed with density functional theory in VASP, a plane-wave PAW code, using vdW-DF-cx, a nonlocal van der Waals functional, with spin. DFT starts from a learned potential's guess (PET-MAD or PET-OMat) where that lies near the starting structure, and from the starting structure too where the guess goes far. A few collinear magnetic orders are tried wherever a moment survives, and the relaxation keeps the starting symmetry unless such an order lowers it. All this is at 0 K, for perfectly ordered crystals, without zero-point energy, spin–orbit coupling or a Hubbard U. VASP gives the energies, forces and stresses, and our own optimiser moves the atoms and the cell, with the stress corrected for the finite cutoff.", "caveats": ["Spin–orbit coupling, which is left out, may narrow this gap. In our tests on 207 iodides, pooled over methods from PBE and r²SCAN to hybrids and G₀W₀, it took 0.2 eV off the gap in the median, and up to 0.5."]}, "structure": {"cell": {"a": 8.621, "b": 4.108, "c": 10.426}, "sites": [["Sb", "4c", 0.1242, 0.25, 0.1284], ["Se", "4c", 0.3313, 0.25, 0.4498], ["I", "4c", 0.0169, 0.25, 0.6729]], "relaxed_in": "vdW-DF-cx", "starting_structure": "a measured one from the Crystallography Open Database", "before_relaxation": {"space_group": "Pnma", "cell": {"a": 8.698, "b": 4.127, "c": 10.412}, "sites": [["Sb", "4c", 0.1183, 0.25, 0.1285], ["Se", "4c", 0.3346, 0.25, 0.4518], ["I", "4c", 0.0156, 0.25, 0.6735]]}}, "values": {"volume_Å3_per_atom": 30.77, "density_g_per_cm3": 5.89, "formation_energy_eV_per_atom": -0.324, "band_gap_eV": 1.26, "least_direct_gap_eV": 1.31, "magnetic_order": "none"}, "measured": ["Measured at an unlisted temperature: a = 8.698 Å, b = 4.127 Å and c = 10.412 Å (Ibanez et al., Journal of Solid State Chemistry, 1983; COD 1008204). The relaxed volume is 1.2% smaller. In the measured cell, the relaxed fractional coordinates put every atom within 0.06 Å of its measured place."], "notes_on_the_results": {"notes": ["Relaxed SbSeI: space group Pnma, 12 atoms in the primitive cell, 30.77 Å³ per atom, 5.89 g/cm³", "Neighbours: Sb has 3 Se (1 at 2.65 and 2 at 2.80 Å) and 4 I (2 at 3.16 and 2 at 3.74 Å) [1 more Se at 3.80 Å]. Se has 3 Sb (1 at 2.65 and 2 at 2.80 Å). I has 4 Sb (2 at 3.16 and 2 at 3.74 Å, the nearest two 81° apart). The shortest Sb–Sb distance is 4.00 Å.", "The strongest bonds, judged by their lengths, form chains, and the shortest contact between those is Se–I at 3.57 Å.", "Formation energy: −0.324 eV per atom, from rhombohedral Sb (space group R-3m), trigonal Se (space group P3_121) and solid I₂ (space group Cmce).", "Magnetism: no moments survive from a start with parallel spins.", "Band gap (vdW-DF-cx): 1.26 eV, indirect, from a point near k = (0, 0, 0.44) to a point near k = (0.29, 0.01, 0.38). At their nearest, the two edges' k-points lie 0.22 Å⁻¹ apart. The least direct gap is 1.31 eV, at a point near k = (0.27, 0, 0.37). Spin–orbit coupling, which is left out, may narrow this gap. In our tests on 207 iodides, pooled over methods from PBE and r²SCAN to hybrids and G₀W₀, it took 0.2 eV off the gap in the median, and up to 0.5. Here k is in the reciprocal axes of the conventional cell."]}, "run_times": {"this_calculation": ["VASP, vdW-DF-cx single point (12 atoms, 12 k-points, spin-polarised, light settings): 66 s on 16 vCPUs (Intel Xeon).", "The learned potential PET-OMat, finite-difference Hessian to precondition DFT's relaxation, 2 runs (12 atoms): 12 to 13 s each on 4 vCPUs (Intel Xeon).", "VASP, vdW-DF-cx relaxation, 2 runs (12 atoms): 4.0 min (60 k-points, 3 steps) and 6.2 min (12 k-points, 8 steps) on 16 vCPUs (AMD EPYC).", "VASP, vdW-DF-cx single point with band energies (12 atoms, 36 k-points, bands at 193 k-points): 7.9 min on 16 vCPUs (Intel Xeon).", "Together these used 5.2 vCPU-hours."]}}